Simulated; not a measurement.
{"formula": "Ni15Te12O34Cl10", "space_group": "P-1", "property": "a calculation that gave no result", "of": {"calculation": "magnetocrystalline anisotropy", "settings": {"functional": "r2SCAN", "self-consistent": false}}, "method": {"name": "magnetocrystalline anisotropy, for the crystal as relaxed in r²SCAN+U (U = 2.4 eV on Ni)", "program": "dft"}, "notes": ["The remaining notes are on the crystal's structure and ground state.", "In our tests on oxides of divalent Mn or Ni, the gap in r²SCAN with a U was mostly too narrow, by up to 1.8 eV.", "r²SCAN+U can choose the wrong magnetic order, or give one to a crystal that really has none."], "caution": "The crystal's structure or ground state is in some doubt; see the notes after the results.", "structure": {"cell": {"a": 10.293, "b": 10.417, "c": 11.731, "alpha": 74.11, "beta": 74.16, "gamma": 63.44}, "sites": [["Ni", "1a", 0, 0, 0], ["Ni", "2i", 0.0445, 0.7607, 0.2433], ["Ni", "2i", 0.0739, 0.7113, 0.8313], ["Ni", "2i", 0.1212, 0.4668, 0.0779], ["Ni", "2i", 0.2325, 0.2376, 0.5342], ["Ni", "2i", 0.2494, 0.9414, 0.7519], ["Ni", "2i", 0.2989, 0.9118, 0.1656], ["Ni", "2i", 0.4666, 0.1184, 0.0779], ["Te", "2i", 0.0555, 0.5455, 0.6211], ["Te", "2i", 0.2214, 0.2115, 0.8983], ["Te", "2i", 0.2648, 0.7064, 0.0106], ["Te", "2i", 0.3939, 0.3181, 0.253], ["Te", "2i", 0.4299, 0.431, 0.8158], ["Te", "2i", 0.4444, 0.9426, 0.3809], ["Cl", "2i", 0.085, 0.092, 0.6081], ["Cl", "2i", 0.1109, 0.0967, 0.2673], ["Cl", "2i", 0.2754, 0.7076, 0.3276], ["Cl", "2i", 0.2841, 0.7345, 0.6668], ["Cl", "2i", 0.3871, 0.3603, 0.5437], ["O", "2i", 0.0325, 0.5638, 0.7823], ["O", "2i", 0.0723, 0.3288, 0.0086], ["O", "2i", 0.0898, 0.3454, 0.667], ["O", "2i", 0.1269, 0.8361, 0.9006], ["O", "2i", 0.1276, 0.1059, 0.8694], ["O", "2i", 0.1364, 0.399, 0.402], ["O", "2i", 0.1462, 0.6206, 0.1301], ["O", "2i", 0.162, 0.8695, 0.1007], ["O", "2i", 0.2455, 0.5289, 0.9196], ["O", "2i", 0.3011, 0.3048, 0.1426], ["O", "2i", 0.3419, 0.0558, 0.0052], ["O", "2i", 0.3636, 0.1486, 0.3831], ["O", "2i", 0.3634, 0.0673, 0.6397], ["O", "2i", 0.4315, 0.8248, 0.8255], ["O", "2i", 0.4505, 0.9521, 0.2175], ["O", "2i", 0.4743, 0.4833, 0.1341], ["O", "2i", 0.4904, 0.7514, 0.0814]], "relaxed_in": "r²SCAN+U (U = 2.4 eV on Ni)", "starting_structure": "a measured one from the Crystallography Open Database"}, "ground_state": {"method": "r²SCAN+U", "program": "dft", "energy_above_hull_meV_per_atom": 5, "magnetic_order": "ferrimagnetic", "kind_of_order_is_decided_in_this_method": false}, "notes_on_the_results": {"notes": ["The anisotropy is not settled, since the spins' response to spin–orbit coupling comes out unstable. An unstable response may be the method's fault, or the calculated collinear order may be no minimum.", "The remaining notes are on the crystal's structure and ground state.", "The magnetic order is undecided, since the lowest states are too close to rank with confidence."]}, "run_times": {"this_calculation": ["r²SCAN single point with force-theorem magnetic anisotropy, stopped by an error, 2 runs (71 atoms, 12 k-points, spin-polarised): 26 to 29 min each on 16 vCPUs (Intel Xeon).", "r²SCAN single point with force-theorem magnetic anisotropy, stopped by an error (71 atoms, 12 k-points, spin-polarised): 39 min on 32 vCPUs (Intel Xeon).", "Together these used 35 vCPU-hours."]}}